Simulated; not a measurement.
{"formula": "HfPt2Au", "space_group": "P4/mmm", "property": "Mössbauer parameters", "of": {"nucleus": "197Au"}, "method": {"name": "r²SCAN", "program": "dft", "known_error": "Those of linear gold(I) were 11 to 38% too small, and those of square-planar gold(III) up to 1.9 mm/s off, most of all where the measured one is near zero."}, "notes": ["Spin–orbit coupling is left out, which can move the gradients at and beside Hf, Pt and Au. In our tests it moved some heavy elements' by next to nothing, and Bi's in Bi₂Se₃ by over half."], "values": {"sites": {"Au": {"isomer_shift_mm_per_s": null, "quadrupole_splitting_mm_per_s": 2.06, "Vzz_1e21_V_per_m2": 19.5, "asymmetry": 0, "Vzz_axis": "along c (towards a neighbouring Hf)"}}}, "structure": {"cell": {"a": 3.466, "c": 5.693}, "sites": [["Hf", "1a", 0, 0, 0], ["Pt", "2h", 0.5, 0.5, 0.2481], ["Au", "1b", 0, 0, 0.5]], "relaxed_in": "r²SCAN", "starting_structure": "a calculated one from the Alexandria database"}, "ground_state": {"method": "r²SCAN", "program": "dft", "energy_above_hull_meV_per_atom": 64, "magnetic_order": "none"}, "notes_on_the_results": {"notes": ["The parameters are for atoms at rest. Velocities are for the γ ray of 77.3 keV. The splitting has the sign of eQVzz, for the ground level's tabulated quadrupole moment Q of +547 mb (Stone, IAEA, INDC(NDS)-0833, 2021).", "At Au the isomer shift comes out as +1.92 mm/s.", "By Löwdin's projections in the DFT code, Au's d orbitals hold 9.66 electrons, and dxy + dx²−y² − (dxz + dyz)/2 − dz² is +0.10, with z along the axis of Vzz. These counts move charge from anions to cations, so they compare only between sites with like neighbours, and to about 0.03 electron. A positive imbalance makes Vzz more positive, but uneven p orbitals, which aren't counted, often outweigh it.", "The isomer shift is against a source in Pt, from the density at the nucleus by a straight line that is fitted to the measured shifts of 12 sites. It misses those by nearly a fifth of their range, so the shift isn't given as a value."]}, "run_times": {"this_property": ["r²SCAN single point with electric field gradients (4 atoms, 14,336 k-points): 2.1 min on 4 vCPUs (Intel Xeon).", "r²SCAN single point with electric field gradients on a coarser k-mesh as a check (4 atoms, 5,776 k-points): 48 s on 4 vCPUs (Intel Xeon).", "r²SCAN single point (4 atoms, 3,072 k-points): 42 s on 4 vCPUs (Intel Xeon).", "Together these used 14 vCPU-minutes."]}}